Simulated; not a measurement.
{"formula": "Ti2Pd4Au3", "space_group": "C2/m", "property": "Bader charges", "method": {"name": "r²SCAN, with Bader's analysis of the density", "program": "our DFT code", "known_error": "In our tests on over 100 crystals, our DFT code's and VASP's mean charges of an element differed by 0.01 e in the median, and by about 0.3 e at most, in perchlorates, where our DFT code's match a calculation with all the electrons."}, "notes": ["Sites are numbered by element in the order of the structure's list, and are given only where an element's atoms differ by 0.05 e or more.", "A Bader charge is not an oxidation state: in a salt it's usually smaller, and in an alloy it also counts how the atoms share the space.", "Our own script averages the atoms' charges, and gives any maximum of the density on a bond between two like atoms of a non-metal or metalloid to those atoms.", "Electrons between the atoms, as in an electride, count as an atom's unless the density has a maximum there.", "The values leave out spin–orbit coupling."], "structure": {"cell": {"a": 8.873, "b": 3.928, "c": 8.485, "beta": 107.59}, "sites": [["Ti", "4i", 0.3302, 0, 0.7781], ["Pd", "4i", 0.0021, 0, 0.3238], ["Pd", "4i", 0.3318, 0, 0.1081], ["Au", "2a", 0, 0, 0], ["Au", "4i", 0.3324, 0, 0.4401]], "relaxed_in": "r²SCAN", "starting_structure": "a calculated one from the Alexandria database"}, "values": {"mean_charges_e": {"Ti": 1.6, "Pd": -0.38, "Au": -0.56}, "charges_of_unlike_sites_e": {"Pd1": -0.32, "Pd2": -0.44, "Au1": -0.63, "Au2": -0.52}, "mean_basin_volumes_Å3": {"Ti": 9.7, "Pd": 16.4, "Au": 18.6}}, "ground_state": {"method": "r²SCAN", "program": "our DFT code", "energy_above_hull_meV_per_atom": 0, "magnetic_order": "none"}, "run_times": {"this_property": ["Our DFT code, r²SCAN single point with Bader charges (9 atoms, 640 k-points): 16 s on 16 vCPUs (AMD EPYC)."]}}